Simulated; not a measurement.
{"formula": "ZrTi2Ni4As4", "space_group": "Pm", "property": "electric field gradients and quadrupole couplings", "method": {"name": "r²SCAN", "program": "our DFT code", "known_error": "In our tests on 74 crystals, 83 quadrupole couplings of various elements lay typically 10% from the measured ones, and within 25% four times in five, though small ones can be far off."}, "notes": ["The gradients are for atoms at rest. Vzz is the tensor's principal value of largest size. A coupling is the size of eQVzz/h, for the isotope's tabulated quadrupole moment Q (Stone, IAEA, INDC(NDS)-0833, 2021). A site's number counts its element's sites in the structure's order.", "The gradient at Ni1, Ni2, Ni3 and Ni4 is less sure than the known error says. In our repeats of gradients over 0.3 × 10²¹ V/m² that passed our other checks, our DFT code's and VASP's sizes differed by over a quarter at 17 of 48 sites of Ni and 12 of 44 of Ir, against 4% of all others."], "caution": "Some of these results are doubtful; see the notes after them.", "structure": {"cell": {"a": 6.33, "b": 3.722, "c": 7.055, "beta": 89.98}, "sites": [["Zr", "1a", 0, 0, 0], ["Ti", "1a", 0.4918, 0, 0.1438], ["Ti", "1b", 0.5422, 0.5, 0.5128], ["Ni", "1a", 0.406, 0, 0.7644], ["Ni", "1a", 0.8845, 0, 0.3797], ["Ni", "1b", 0.1712, 0.5, 0.2693], ["Ni", "1b", 0.6604, 0.5, 0.8834], ["As", "1a", 0.2581, 0, 0.4558], ["As", "1a", 0.7767, 0, 0.691], ["As", "1b", 0.2913, 0.5, 0.9369], ["As", "1b", 0.7759, 0.5, 0.2067]], "relaxed_in": "r²SCAN", "starting_structure": "a calculated one from the Open Quantum Materials Database"}, "values": {"sites": {"Zr": {"Vzz_1e21_V_per_m2": -3.19, "asymmetry": 0.12, "isotope": "91Zr", "quadrupole_coupling_size_MHz": 13.6, "highest_NQR_line_MHz": 4.06}, "Ti1": {"Vzz_1e21_V_per_m2": -1.74, "asymmetry": 0.38, "isotope": "49Ti", "quadrupole_coupling_size_MHz": 10.4, "highest_NQR_line_MHz": 2.2}, "Ti2": {"Vzz_1e21_V_per_m2": -3.11, "asymmetry": 0.9, "isotope": "49Ti", "quadrupole_coupling_size_MHz": 18.6, "highest_NQR_line_MHz": 3.63}, "Ni1": {"Vzz_1e21_V_per_m2": -2.06, "asymmetry": 0.68, "isotope": "61Ni", "quadrupole_coupling_size_MHz": 8.08, "highest_NQR_line_MHz": 4.35}, "Ni2": {"Vzz_1e21_V_per_m2": -1.54, "asymmetry": 0.01, "isotope": "61Ni", "quadrupole_coupling_size_MHz": 6.03, "highest_NQR_line_MHz": 3.01}, "Ni3": {"Vzz_1e21_V_per_m2": 1.37, "asymmetry": 0.12, "isotope": "61Ni", "quadrupole_coupling_size_MHz": 5.35, "highest_NQR_line_MHz": 2.68}, "Ni4": {"Vzz_1e21_V_per_m2": 3.71, "asymmetry": 0.15, "isotope": "61Ni", "quadrupole_coupling_size_MHz": 14.5, "highest_NQR_line_MHz": 7.29}, "As1": {"Vzz_1e21_V_per_m2": -2.79, "asymmetry": 0.7, "Vzz_axis": "along b", "isotope": "75As", "quadrupole_coupling_size_MHz": 21.0, "highest_NQR_line_MHz": 11.3}, "As2": {"Vzz_1e21_V_per_m2": -14.0, "asymmetry": 0.25, "Vzz_axis": "at 53° to its shortest bond (to Ni)", "isotope": "75As", "quadrupole_coupling_size_MHz": 105, "highest_NQR_line_MHz": 53.2}, "As3": {"Vzz_1e21_V_per_m2": 10.3, "asymmetry": 0.15, "Vzz_axis": "towards a neighbouring Ni", "isotope": "75As", "quadrupole_coupling_size_MHz": 77.7, "highest_NQR_line_MHz": 39.0}, "As4": {"Vzz_1e21_V_per_m2": 5.23, "asymmetry": 0.27, "Vzz_axis": "at 55° to its shortest bond (to Ni)", "isotope": "75As", "quadrupole_coupling_size_MHz": 39.3, "highest_NQR_line_MHz": 19.9}}}, "ground_state": {"method": "r²SCAN", "program": "our DFT code", "energy_above_hull_meV_per_atom": 29, "magnetic_order": "none"}, "notes_on_the_results": {"notes": ["By Löwdin's projections, As2's p orbital along the axis of Vzz holds 1.38 electrons, and the two across it 1.26 each on average; As3's p orbital along the axis of Vzz holds 1.27 electrons, and the two across it 1.34 each on average; As4's p orbital along the axis of Vzz holds 1.32 electrons, and the two across it 1.34 each on average. These counts move charge from anions to cations, so they compare only between sites with like neighbours, and to about 0.03 electron. In our tests an imbalance of under 0.2 electron followed the gradient poorly.", "At Zr, Ti1, Ti2, Ni1, Ni2, Ni3 and Ni4, a coarser mesh of k-points may change the gradient by up to a quarter, or by 0.04 × 10²¹ V/m² where it is small.", "Where the asymmetry is near 1, Vzz's sign and axis say little."]}, "run_times": {"this_property": ["Our DFT code, r²SCAN single point with electric field gradients, 2 runs (11 atoms): 42 s (512 k-points) and 48 s (1,080 k-points) on 16 vCPUs.", "Our DFT code, r²SCAN single point (11 atoms, 512 k-points): 39 s on 16 vCPUs (AMD EPYC).", "Together these used 34 vCPU-minutes."]}}